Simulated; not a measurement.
{"material": "amorphous Al₀.₇Ti₀.₃O₁.₆₅ on AlGaAs₂", "family": "amorphous insulators on silicon, germanium and other cubic channels", "design": {"channel": "AlGaAs2", "host": "Al", "guest": "Ti", "share": 0.3, "nitrogen": 0}, "what": "one periodic stack of amorphous Al₀.₇Ti₀.₃O₁.₆₅ and AlGaAs₂(001), with two interfaces", "formula": "Al64Ga24Ti17As40O106", "method": "A stack is periodic, with two abrupt interfaces on AlGaAs₂(001), and has no native oxide, interlayer, hydrogen or fixed charge. Both of the channel's faces end in Al and Ga. The insulator has just enough extra anions to take the electrons of the faces' cut bonds. The channel is an unstrained, ordered cell of eight atoms, and not a random alloy. The insulator was melted and quenched between the faces by the learned potential PET-MAD, with every mass set to 25 u, under restraints that keep the channel whole, its back bonds free of anions, the anions apart and the film unpolarised. Then r²SCAN relaxed it for up to about eight steps at one k-point, with the channel's inner planes held, and lined up the two sides by the potentials at their atoms. The insulator's edges are medians over 6 cells of the glass alone, which PET-MAD quenched and r²SCAN relaxed. They are from PBE0 with 1/ε∞ of exact exchange, in one snapshot of PET-MAD's zero-point and 300 K vibrations. The channel's edges are HSE06's at r²SCAN's lattice, with the valence edge raised as spin–orbit coupling raises r²SCAN's. The code is our DFT code, but for the channel's lattice and spin–orbit shift and the glass's ε∞, which are VASP's.", "check_against_measurements": {"summary": "This method failed its check, against internal photoemission from one group on 12 channels and photoemission from seven groups on silicon. Between channels, a change in the insulator's conduction edge over the channel's valence edge was 0.68 eV off (root mean square), where 0.5 was allowed and predicting no change gives 0.70. A change of insulator was 0.69 eV off for electrons, against 0.64, and 0.87 for holes, against 0.92. Without silica, both were about twice as far off as predicting no change. Against internal photoemission, the conduction edges of insulators other than silica lay 0.5 eV too low on silicon, on average, and 0.5 eV too high on germanium. Barriers for holes were 0.7 eV too high on average, and Al₂O₃'s and HfO₂'s on silicon 0.9 to 2.3 eV too high. Nine of the alloy channels weren't compared, SiGe among them. The channel's gap, which the barrier for electrons subtracts, is unchecked, as are the density, the permittivity and the bonds.", "properties": {}}, "caveats": ["The potential feels no long-range field, and it sets where the ions near the interface end up, and so the interface's dipole. Melting eight pairs again in r²SCAN moved their mean barriers by up to 0.7 eV, and the standard errors leave that out.", "A stack has a gap if r²SCAN gives it over 0.3 eV at its one k-point. The others are averaged in, and the mean is unsound if they are the majority.", "By our own rule, a cell is partly crystallised if its cations' strongest Bragg peak is over half a perfect crystal's. Glassy ones have 0.15 to 0.4 of it, and some lie between.", "The hybrid's gaps of these glasses can miss those of real films by about 2 eV either way. Silica's is 9.9 eV against a measured 8.9 (Afanas'ev and Stesmans, 2000)."], "this_stack": {"electron_barrier_ev": 0.292, "hole_barrier_ev": 4.027, "r2scan_gap_at_one_k_point_ev": 0.626}, "mean_of_all_stacks": {"electron_barrier_ev": 0.657, "hole_barrier_ev": 3.669, "percent_with_a_gap": 100.0}, "partly_crystallised": false, "strongest_bragg_peak_of_the_cations": 0.167, "mean_atom_of_the_channel_faces": {"bonds_to_insulator_anions": 2.125, "bonds_to_insulator_cations": 0.438, "bonds_along_the_face": 0.0, "share_with_under_four_bonds": 0.062}, "largest_force_left_ev_angstrom": 0.128, "quench_ps": 13.8, "structure_from_learned_potential": {"lattice_angstrom": [[11.347, 0.0, 0.0], [0.0, 11.347, 0.0], [0.0, 0.0, 31.63]], "sites_fractional": [["Al", 0.9772, 0.9859, 0.4565], ["Ga", 0.2511, 0.2552, 0.4385], ["Al", 0.0076, 0.5186, 0.4654], ["Ga", 0.2144, 0.7083, 0.4355], ["Al", 0.4728, 0.9847, 0.4493], ["Ga", 0.7956, 0.2881, 0.4405], ["Al", 0.479, 0.4363, 0.454], ["Ga", 0.7559, 0.7726, 0.4564], ["As", 0.1154, 0.3878, 0.4059], ["As", 0.3709, 0.1158, 0.3992], ["As", 0.1165, 0.8784, 0.4052], ["As", 0.3857, 0.6071, 0.4082], ["As", 0.6266, 0.3734, 0.4016], ["As", 0.8896, 0.1252, 0.3998], ["As", 0.6284, 0.8864, 0.4064], ["As", 0.8728, 0.6284, 0.4117], ["Al", 0.0068, 0.2556, 0.3579], ["Ga", 0.2427, 0.993, 0.3573], ["Al", 0.9924, 0.7473, 0.3613], ["Ga", 0.2502, 0.4975, 0.3596], ["Al", 0.5021, 0.247, 0.358], ["Ga", 0.7527, 0.0051, 0.359], ["Al", 0.5042, 0.7497, 0.3624], ["Ga", 0.7518, 0.5093, 0.3613], ["As", 0.1246, 0.125, 0.3139], ["As", 0.3754, 0.375, 0.3139], ["As", 0.1246, 0.625, 0.3139], ["As", 0.3754, 0.875, 0.3139], ["As", 0.6246, 0.125, 0.3139], ["As", 0.8754, 0.375, 0.3139], ["As", 0.6246, 0.625, 0.3139], ["As", 0.8754, 0.875, 0.3139], ["Al", 0.0, 0.0, 0.2691], ["Ga", 0.25, 0.25, 0.2691], ["Al", 0.0, 0.5, 0.2691], ["Ga", 0.25, 0.75, 0.2691], ["Al", 0.5, 0.0, 0.2691], ["Ga", 0.75, 0.25, 0.2691], ["Al", 0.5, 0.5, 0.2691], ["Ga", 0.75, 0.75, 0.2691], ["As", 0.1246, 0.375, 0.2242], ["As", 0.3754, 0.125, 0.2242], ["As", 0.1246, 0.875, 0.2242], ["As", 0.3754, 0.625, 0.2242], ["As", 0.6246, 0.375, 0.2242], ["As", 0.8754, 0.125, 0.2242], ["As", 0.6246, 0.875, 0.2242], ["As", 0.8754, 0.625, 0.2242], ["Al", 0.0, 0.25, 0.1794], ["Ga", 0.25, 0.0, 0.1794], ["Al", 0.0, 0.75, 0.1794], ["Ga", 0.25, 0.5, 0.1794], ["Al", 0.5, 0.25, 0.1794], ["Ga", 0.75, 0.0, 0.1794], ["Al", 0.5, 0.75, 0.1794], ["Ga", 0.75, 0.5, 0.1794], ["As", 0.1246, 0.125, 0.1345], ["As", 0.3754, 0.375, 0.1345], ["As", 0.1246, 0.625, 0.1345], ["As", 0.3754, 0.875, 0.1345], ["As", 0.6246, 0.125, 0.1345], ["As", 0.8754, 0.375, 0.1345], ["As", 0.6246, 0.625, 0.1345], ["As", 0.8754, 0.875, 0.1345], ["Al", 0.0028, 0.9995, 0.0885], ["Ga", 0.2545, 0.2417, 0.0877], ["Al", 0.9983, 0.4972, 0.0882], ["Ga", 0.2469, 0.7508, 0.0901], ["Al", 0.4979, 0.0032, 0.0893], ["Ga", 0.7533, 0.2554, 0.0868], ["Al", 0.5016, 0.5006, 0.0898], ["Ga", 0.7514, 0.7513, 0.09], ["As", 0.12, 0.3626, 0.0434], ["As", 0.3866, 0.1243, 0.0397], ["As", 0.1254, 0.8708, 0.0438], ["As", 0.3776, 0.6313, 0.0476], ["As", 0.6266, 0.3844, 0.0426], ["As", 0.8868, 0.1298, 0.0418], ["As", 0.6252, 0.8791, 0.0464], ["As", 0.8767, 0.6305, 0.0444], ["Al", 0.046, 0.2074, 0.9935], ["Ga", 0.2606, 0.986, 0.9987], ["Al", 0.9875, 0.7609, 0.997], ["Ga", 0.2704, 0.4785, 0.0109], ["Al", 0.5061, 0.2665, 0.9928], ["Ga", 0.7263, 0.0303, 0.0057], ["Al", 0.5054, 0.7523, 0.0011], ["Ga", 0.7228, 0.5425, 0.0014], ["O", 0.7662, 0.5003, 0.5401], ["Al", 0.9479, 0.1525, 0.5861], ["O", 0.4925, 0.5875, 0.8266], ["O", 0.577, 0.5078, 0.6787], ["Al", 0.0096, 0.6689, 0.8443], ["O", 0.3637, 0.7589, 0.7994], ["Al", 0.1575, 0.0819, 0.5275], ["O", 0.8014, 0.2677, 0.9292], ["O", 0.5826, 0.4434, 0.5878], ["Ti", 0.8644, 0.9204, 0.9224], ["O", 0.9433, 0.1644, 0.6423], ["O", 0.7184, 0.2859, 0.7972], ["Ti", 0.5597, 0.8108, 0.6109], ["Ti", 0.2335, 0.1152, 0.614], ["O", 0.5396, 0.2242, 0.6464], ["O", 0.0272, 0.5351, 0.8156], ["O", 0.4867, 0.5157, 0.9162], ["O", 0.451, 0.2631, 0.5585], ["Al", 0.1112, 0.5779, 0.9308], ["Al", 0.6378, 0.5366, 0.6274], ["O", 0.5198, 0.1184, 0.7127], ["Al", 0.5963, 0.2255, 0.8204], ["Al", 0.8638, 0.5207, 0.9081], ["Al", 0.1948, 0.6435, 0.7028], ["Al", 0.9382, 0.9137, 0.5311], ["Al", 0.1367, 0.0488, 0.9249], ["Al", 0.042, 0.0994, 0.8376], ["Al", 0.2013, 0.2584, 0.761], ["O", 0.5088, 0.3436, 0.8385], ["O", 0.4149, 0.7459, 0.6184], ["O", 0.5393, 0.2745, 0.9359], ["Ti", 0.9656, 0.2986, 0.8945], ["Al", 0.4876, 0.0508, 0.8546], ["Ti", 0.0124, 0.512, 0.758], ["O", 0.1072, 0.2044, 0.7139], ["O", 0.9013, 0.7461, 0.8053], ["Al", 0.6006, 0.5599, 0.7888], ["Al", 0.0352, 0.6437, 0.5602], ["O", 0.2794, 0.3183, 0.8118], ["O", 0.1824, 0.2862, 0.6338], ["Al", 0.3747, 0.8577, 0.914], ["O", 0.9951, 0.5215, 0.527], ["O", 0.7432, 0.2913, 0.6199], ["O", 0.7813, 0.5333, 0.6495], ["O", 0.8813, 0.0246, 0.5651], ["O", 0.3644, 0.3832, 0.6838], ["O", 0.7919, 0.8703, 0.8721], ["O", 0.6327, 0.7689, 0.8051], ["Al", 0.8037, 0.4128, 0.8192], ["O", 0.0738, 0.9652, 0.5065], ["Al", 0.8813, 0.4058, 0.5271], ["O", 0.3277, 0.346, 0.8972], ["Al", 0.7332, 0.4961, 0.7021], ["O", 0.337, 0.2073, 0.7396], ["Al", 0.488, 0.7407, 0.8453], ["O", 0.4917, 0.4601, 0.7627], ["O", 0.7277, 0.5435, 0.8184], ["O", 0.8966, 0.3889, 0.7755], ["O", 0.0473, 0.9481, 0.7312], ["O", 0.882, 0.8699, 0.4793], ["O", 0.2731, 0.5374, 0.8234], ["O", 0.8881, 0.2647, 0.5524], ["O", 0.8757, 0.8317, 0.9683], ["O", 0.1446, 0.0925, 0.98], ["O", 0.346, 0.9556, 0.7509], ["O", 0.142, 0.5286, 0.6689], ["Al", 0.4119, 0.2282, 0.6872], ["O", 0.3542, 0.733, 0.8801], ["O", 0.3433, 0.6181, 0.7169], ["Ti", 0.7556, 0.734, 0.8492], ["Al", 0.5844, 0.0777, 0.6649], ["O", 0.8823, 0.6524, 0.8786], ["Al", 0.2504, 0.6862, 0.8418], ["O", 0.9121, 0.104, 0.4864], ["O", 0.5573, 0.4781, 0.4974], ["O", 0.5135, 0.1012, 0.8007], ["O", 0.1608, 0.1134, 0.874], ["O", 0.0759, 0.6877, 0.9644], ["Al", 0.1016, 0.9031, 0.6799], ["O", 0.0824, 0.6508, 0.7418], ["O", 0.5495, 0.9462, 0.6407], ["O", 0.6215, 0.7033, 0.8834], ["O", 0.6094, 0.1502, 0.8709], ["O", 0.1096, 0.3401, 0.8624], ["Al", 0.8964, 0.7777, 0.614], ["O", 0.8511, 0.4082, 0.87], ["Ti", 0.7926, 0.141, 0.5197], ["Al", 0.8045, 0.9246, 0.6696], ["O", 0.6496, 0.7116, 0.4995], ["Al", 0.2507, 0.4251, 0.6459], ["O", 0.1304, 0.6402, 0.8794], ["O", 0.9927, 0.9712, 0.8115], ["O", 0.1353, 0.4061, 0.7615], ["O", 0.7415, 0.5317, 0.9403], ["O", 0.9663, 0.374, 0.6582], ["O", 0.6044, 0.6501, 0.9807], ["O", 0.7542, 0.8313, 0.6274], ["Al", 0.5074, 0.7724, 0.5113], ["O", 0.9279, 0.1838, 0.8575], ["O", 0.1527, 0.0056, 0.6424], ["O", 0.2637, 0.9551, 0.9352], ["O", 0.9021, 0.3932, 0.4709], ["O", 0.1188, 0.6255, 0.4682], ["O", 0.9679, 0.6335, 0.6139], ["O", 0.6933, 0.9999, 0.5057], ["O", 0.0298, 0.2273, 0.9396], ["O", 0.3878, 0.3761, 0.9861], ["Ti", 0.684, 0.1777, 0.9305], ["Al", 0.0592, 0.2512, 0.6647], ["Al", 0.025, 0.0997, 0.7452], ["O", 0.1064, 0.1568, 0.7898], ["O", 0.4414, 0.8264, 0.9611], ["Ti", 0.5996, 0.282, 0.5969], ["O", 0.3819, 0.152, 0.8708], ["O", 0.4318, 0.8596, 0.4763], ["O", 0.4744, 0.9074, 0.8702], ["Al", 0.4254, 0.085, 0.7543], ["O", 0.1259, 0.7673, 0.817], ["O", 0.0948, 0.1434, 0.5728], ["Ti", 0.6609, 0.7736, 0.7462], ["O", 0.628, 0.6606, 0.5948], ["O", 0.7578, 0.0271, 0.9444], ["Ti", 0.6243, 0.5603, 0.5376], ["O", 0.8942, 0.5403, 0.7144], ["O", 0.5404, 0.8718, 0.556], ["O", 0.3795, 0.3251, 0.4707], ["O", 0.7543, 0.3319, 0.7057], ["O", 0.6506, 0.1403, 0.5667], ["Al", 0.8043, 0.2227, 0.6641], ["O", 0.4788, 0.0901, 0.4935], ["O", 0.0075, 0.9737, 0.911], ["O", 0.9499, 0.7839, 0.5606], ["O", 0.8818, 0.1477, 0.7369], ["O", 0.677, 0.6081, 0.7407], ["Ti", 0.3325, 0.6445, 0.5815], ["O", 0.2978, 0.0811, 0.5562], ["Al", 0.8151, 0.274, 0.7527], ["O", 0.4381, 0.6536, 0.5365], ["Al", 0.4662, 0.2774, 0.8879], ["Al", 0.6038, 0.6024, 0.9265], ["O", 0.9968, 0.4715, 0.9273], ["O", 0.5163, 0.7998, 0.727], ["O", 0.2135, 0.1821, 0.4905], ["Al", 0.3667, 0.4478, 0.9361], ["O", 0.3211, 0.5035, 0.6065], ["O", 0.7179, 0.25, 0.4901], ["Ti", 0.3764, 0.2034, 0.5169], ["Ti", 0.3607, 0.8005, 0.7439], ["Al", 0.2459, 0.2459, 0.8639], ["O", 0.241, 0.521, 0.9532], ["O", 0.9567, 0.8668, 0.6567], ["Ti", 0.952, 0.5257, 0.6596], ["Al", 0.4447, 0.4997, 0.7101], ["O", 0.346, 0.132, 0.6509], ["O", 0.183, 0.6781, 0.5669], ["O", 0.7418, 0.0734, 0.6677], ["Ti", 0.0181, 0.8415, 0.7831], ["O", 0.2108, 0.7975, 0.696], ["Ti", 0.5753, 0.0266, 0.5377], ["Al", 0.4068, 0.4533, 0.8145], ["O", 0.7648, 0.8629, 0.7189], ["O", 0.6273, 0.1538, 0.9883], ["Al", 0.1565, 0.4345, 0.8211]]}, "structure_after_r2scan": {"lattice_angstrom": [[11.347, 0.0, 0.0], [0.0, 11.347, 0.0], [0.0, 0.0, 31.63]], "sites_fractional": [["Al", 0.9755, 0.9867, 0.4563], ["Ga", 0.2517, 0.2552, 0.438], ["Al", 0.0069, 0.5187, 0.4657], ["Ga", 0.2133, 0.71, 0.4376], ["Al", 0.4709, 0.9832, 0.4477], ["Ga", 0.7935, 0.2902, 0.4414], ["Al", 0.477, 0.442, 0.4533], ["Ga", 0.755, 0.7744, 0.4563], ["As", 0.1165, 0.3882, 0.4064], ["As", 0.3699, 0.1164, 0.3986], ["As", 0.1165, 0.8783, 0.4059], ["As", 0.3826, 0.6098, 0.4085], ["As", 0.626, 0.3744, 0.4024], ["As", 0.8861, 0.1265, 0.401], ["As", 0.6283, 0.8865, 0.4062], ["As", 0.8707, 0.6295, 0.4125], ["Al", 0.0062, 0.2548, 0.3584], ["Ga", 0.2417, 0.9926, 0.357], ["Al", 0.9923, 0.7472, 0.3615], ["Ga", 0.2505, 0.4983, 0.3595], ["Al", 0.5027, 0.2477, 0.3579], ["Ga", 0.7527, 0.0054, 0.3586], ["Al", 0.5036, 0.7496, 0.3621], ["Ga", 0.7517, 0.5087, 0.3612], ["As", 0.1246, 0.125, 0.3139], ["As", 0.3754, 0.375, 0.3139], ["As", 0.1246, 0.625, 0.3139], ["As", 0.3754, 0.875, 0.3139], ["As", 0.6246, 0.125, 0.3139], ["As", 0.8754, 0.375, 0.3139], ["As", 0.6246, 0.625, 0.3139], ["As", 0.8754, 0.875, 0.3139], ["Al", 0.0, 0.0, 0.2691], ["Ga", 0.25, 0.25, 0.2691], ["Al", 0.0, 0.5, 0.2691], ["Ga", 0.25, 0.75, 0.2691], ["Al", 0.5, 0.0, 0.2691], ["Ga", 0.75, 0.25, 0.2691], ["Al", 0.5, 0.5, 0.2691], ["Ga", 0.75, 0.75, 0.2691], ["As", 0.1246, 0.375, 0.2242], ["As", 0.3754, 0.125, 0.2242], ["As", 0.1246, 0.875, 0.2242], ["As", 0.3754, 0.625, 0.2242], ["As", 0.6246, 0.375, 0.2242], ["As", 0.8754, 0.125, 0.2242], ["As", 0.6246, 0.875, 0.2242], ["As", 0.8754, 0.625, 0.2242], ["Al", 0.0, 0.25, 0.1794], ["Ga", 0.25, 0.0, 0.1794], ["Al", 0.0, 0.75, 0.1794], ["Ga", 0.25, 0.5, 0.1794], ["Al", 0.5, 0.25, 0.1794], ["Ga", 0.75, 0.0, 0.1794], ["Al", 0.5, 0.75, 0.1794], ["Ga", 0.75, 0.5, 0.1794], ["As", 0.1246, 0.125, 0.1345], ["As", 0.3754, 0.375, 0.1345], ["As", 0.1246, 0.625, 0.1345], ["As", 0.3754, 0.875, 0.1345], ["As", 0.6246, 0.125, 0.1345], ["As", 0.8754, 0.375, 0.1345], ["As", 0.6246, 0.625, 0.1345], ["As", 0.8754, 0.875, 0.1345], ["Al", 0.0019, 0.9998, 0.0888], ["Ga", 0.253, 0.2431, 0.0882], ["Al", 0.9985, 0.4967, 0.0884], ["Ga", 0.246, 0.7515, 0.0904], ["Al", 0.4979, 0.0022, 0.0893], ["Ga", 0.7521, 0.2553, 0.0876], ["Al", 0.5007, 0.5016, 0.0897], ["Ga", 0.751, 0.7509, 0.0902], ["As", 0.1185, 0.3613, 0.043], ["As", 0.3831, 0.124, 0.0399], ["As", 0.1217, 0.8698, 0.0433], ["As", 0.3747, 0.6316, 0.0471], ["As", 0.6247, 0.3819, 0.0427], ["As", 0.8858, 0.1299, 0.0421], ["As", 0.6242, 0.8771, 0.0458], ["As", 0.875, 0.6277, 0.0443], ["Al", 0.0429, 0.2061, 0.9937], ["Ga", 0.2543, 0.9891, 0.9995], ["Al", 0.9845, 0.7575, 0.9969], ["Ga", 0.2691, 0.4775, 0.0107], ["Al", 0.5026, 0.2639, 0.9934], ["Ga", 0.7248, 0.0305, 0.0069], ["Al", 0.5043, 0.7498, 0.0008], ["Ga", 0.7205, 0.5384, 0.0018], ["O", 0.7652, 0.5026, 0.5401], ["Al", 0.949, 0.151, 0.5864], ["O", 0.4877, 0.5859, 0.8262], ["O", 0.5693, 0.5123, 0.678], ["Al", 0.0053, 0.6688, 0.8434], ["O", 0.3556, 0.7549, 0.7983], ["Al", 0.1589, 0.08, 0.5268], ["O", 0.791, 0.2676, 0.9277], ["O", 0.5845, 0.4356, 0.5875], ["Ti", 0.8594, 0.9164, 0.9232], ["O", 0.9504, 0.1621, 0.6423], ["O", 0.7174, 0.2809, 0.7987], ["Ti", 0.5559, 0.8151, 0.6093], ["Ti", 0.2313, 0.1095, 0.6121], ["O", 0.5384, 0.2221, 0.6466], ["O", 0.0244, 0.535, 0.8147], ["O", 0.4852, 0.5105, 0.916], ["O", 0.4711, 0.2338, 0.5571], ["Al", 0.1106, 0.5789, 0.9304], ["Al", 0.6294, 0.5348, 0.6264], ["O", 0.5156, 0.1128, 0.7118], ["Al", 0.5921, 0.2219, 0.8203], ["Al", 0.8618, 0.5226, 0.9084], ["Al", 0.1899, 0.6419, 0.7018], ["Al", 0.9399, 0.9128, 0.5308], ["Al", 0.1367, 0.0381, 0.9236], ["Al", 0.0347, 0.1015, 0.8364], ["Al", 0.1998, 0.2573, 0.7602], ["O", 0.5031, 0.3393, 0.8382], ["O", 0.4089, 0.7561, 0.6175], ["O", 0.5298, 0.2654, 0.9361], ["Ti", 0.9586, 0.2985, 0.8947], ["Al", 0.4824, 0.0458, 0.8534], ["Ti", 0.0077, 0.5111, 0.757], ["O", 0.1141, 0.2039, 0.7118], ["O", 0.8967, 0.7461, 0.8047], ["Al", 0.5947, 0.558, 0.7884], ["Al", 0.0332, 0.6421, 0.5601], ["O", 0.273, 0.3145, 0.8114], ["O", 0.1785, 0.2934, 0.6308], ["Al", 0.3729, 0.8524, 0.9136], ["O", 0.994, 0.519, 0.5281], ["O", 0.7488, 0.2866, 0.6259], ["O", 0.7738, 0.5296, 0.6489], ["O", 0.8838, 0.0223, 0.5653], ["O", 0.3609, 0.3823, 0.6835], ["O", 0.7858, 0.8692, 0.8723], ["O", 0.6263, 0.7685, 0.8052], ["Al", 0.7989, 0.4119, 0.8199], ["O", 0.0747, 0.9634, 0.5062], ["Al", 0.8789, 0.4045, 0.527], ["O", 0.3236, 0.3402, 0.8971], ["Al", 0.723, 0.4976, 0.702], ["O", 0.3368, 0.2071, 0.7396], ["Al", 0.485, 0.7376, 0.8456], ["O", 0.4856, 0.4594, 0.7623], ["O", 0.722, 0.5412, 0.8175], ["O", 0.8917, 0.3909, 0.776], ["O", 0.0399, 0.953, 0.7303], ["O", 0.8792, 0.8722, 0.4797], ["O", 0.268, 0.5337, 0.8232], ["O", 0.888, 0.2663, 0.5544], ["O", 0.8697, 0.8258, 0.9684], ["O", 0.1423, 0.0944, 0.9769], ["O", 0.3388, 0.9552, 0.7521], ["O", 0.1383, 0.5268, 0.6682], ["Al", 0.4103, 0.2275, 0.6864], ["O", 0.3496, 0.7294, 0.8792], ["O", 0.3381, 0.618, 0.7164], ["Ti", 0.7508, 0.7336, 0.8492], ["Al", 0.5876, 0.078, 0.6648], ["O", 0.8782, 0.6526, 0.8776], ["Al", 0.2457, 0.6839, 0.8408], ["O", 0.9133, 0.1044, 0.4874], ["O", 0.5535, 0.4827, 0.4975], ["O", 0.5114, 0.0973, 0.7999], ["O", 0.1526, 0.1112, 0.8736], ["O", 0.0759, 0.6898, 0.9637], ["Al", 0.0966, 0.902, 0.6794], ["O", 0.0786, 0.6483, 0.7412], ["O", 0.5505, 0.9474, 0.6404], ["O", 0.6181, 0.6992, 0.8834], ["O", 0.6016, 0.1471, 0.8709], ["O", 0.104, 0.3371, 0.8618], ["Al", 0.8939, 0.7755, 0.6135], ["O", 0.8484, 0.4107, 0.8703], ["Ti", 0.7939, 0.1412, 0.5205], ["Al", 0.7998, 0.9189, 0.6694], ["O", 0.6484, 0.7154, 0.5008], ["Al", 0.2498, 0.4275, 0.6448], ["O", 0.1262, 0.6404, 0.8785], ["O", 0.9856, 0.9696, 0.8127], ["O", 0.1297, 0.4036, 0.761], ["O", 0.7396, 0.5304, 0.9404], ["O", 0.9577, 0.3684, 0.6664], ["O", 0.6011, 0.6436, 0.9817], ["O", 0.7511, 0.8255, 0.6274], ["Al", 0.5059, 0.7794, 0.5113], ["O", 0.9208, 0.1841, 0.8569], ["O", 0.152, 0.9982, 0.641], ["O", 0.2629, 0.949, 0.9347], ["O", 0.9024, 0.3942, 0.4712], ["O", 0.1164, 0.627, 0.4701], ["O", 0.9639, 0.6305, 0.6143], ["O", 0.6839, 0.0115, 0.5056], ["O", 0.0174, 0.2351, 0.941], ["O", 0.3855, 0.3742, 0.9863], ["Ti", 0.6777, 0.1732, 0.9309], ["Al", 0.0622, 0.255, 0.6634], ["Al", 0.0224, 0.1061, 0.7408], ["O", 0.0952, 0.1578, 0.7877], ["O", 0.4479, 0.8201, 0.9584], ["Ti", 0.6126, 0.2776, 0.5988], ["O", 0.3748, 0.1457, 0.8692], ["O", 0.4283, 0.8585, 0.4747], ["O", 0.4715, 0.9019, 0.8688], ["Al", 0.4223, 0.0825, 0.7536], ["O", 0.1205, 0.7679, 0.8161], ["O", 0.0954, 0.1429, 0.5719], ["Ti", 0.6529, 0.7741, 0.7463], ["O", 0.6179, 0.6593, 0.5945], ["O", 0.755, 0.025, 0.9449], ["Ti", 0.6244, 0.5649, 0.5365], ["O", 0.8864, 0.547, 0.714], ["O", 0.5379, 0.8826, 0.5553], ["O", 0.3805, 0.3278, 0.4714], ["O", 0.7392, 0.3386, 0.7084], ["O", 0.6679, 0.1345, 0.5712], ["Al", 0.8168, 0.2175, 0.6698], ["O", 0.4722, 0.0887, 0.4914], ["O", 0.0035, 0.968, 0.9125], ["O", 0.9495, 0.7822, 0.5606], ["O", 0.8822, 0.1668, 0.7279], ["O", 0.6686, 0.6094, 0.7406], ["Ti", 0.3317, 0.6497, 0.5815], ["O", 0.2971, 0.0768, 0.5564], ["Al", 0.8077, 0.2804, 0.7527], ["O", 0.4348, 0.661, 0.5365], ["Al", 0.461, 0.2691, 0.8874], ["Al", 0.6007, 0.5988, 0.9272], ["O", 0.9952, 0.4742, 0.9268], ["O", 0.5089, 0.8012, 0.727], ["O", 0.2154, 0.1815, 0.4905], ["Al", 0.3645, 0.4429, 0.9358], ["O", 0.3273, 0.5095, 0.6078], ["O", 0.7216, 0.2566, 0.4931], ["Ti", 0.3782, 0.2048, 0.5148], ["Ti", 0.3517, 0.8004, 0.7435], ["Al", 0.2399, 0.2428, 0.8637], ["O", 0.2395, 0.5186, 0.9525], ["O", 0.9525, 0.8629, 0.657], ["Ti", 0.9402, 0.5221, 0.6596], ["Al", 0.4386, 0.4996, 0.7097], ["O", 0.3383, 0.1368, 0.6502], ["O", 0.1802, 0.6788, 0.5686], ["O", 0.744, 0.0689, 0.669], ["Ti", 0.012, 0.8435, 0.7829], ["O", 0.2047, 0.7974, 0.6972], ["Ti", 0.5696, 0.0432, 0.5395], ["Al", 0.4024, 0.4509, 0.8146], ["O", 0.7602, 0.8605, 0.7195], ["O", 0.6251, 0.1528, 0.989], ["Al", 0.1507, 0.4313, 0.8205]]}, "definitions": "The barrier for holes is the channel's valence edge less the insulator's, and that for electrons is the insulator's conduction edge less the channel's. By our own rule, the glass's valence edge passes over one filled level for every 20 anions, which in oxides usually puts it 0.2 to 0.7 eV under the highest, and with nitrogen can put it further. Its conduction edge passes over up to as many empty levels that are spread over fewer than ten atoms.", "run_times": ["r²SCAN and HSE06 on the channel's crystal in our DFT code (8 atoms): 41 s on 16 vCPUs (AMD EPYC).", "melt, quench and vibrations of the glass with PET-MAD, 6 runs (114 atoms): 2,612 to 3,048 s each on 4 vCPUs (AMD EPYC).", "r²SCAN relaxation of the glass in our DFT code, 6 runs (114 atoms): 104 to 600 s each on 16 vCPUs (AMD EPYC, Intel Xeon).", "levels of the glass in our DFT code, once with HSE06 and twice with dielectric-dependent PBE0, 6 runs (114 atoms): 201 to 953 s each on 16 vCPUs (AMD EPYC).", "melt and quench of the insulator on the channel with PET-MAD, 10 runs (251 atoms): 577 to 1,556 s each on 16 vCPUs (AMD EPYC, Intel Xeon).", "r²SCAN relaxation of the stack in our DFT code, 10 runs (251 atoms): 213 to 813 s each on 16 vCPUs (AMD EPYC, Intel Xeon)."]}